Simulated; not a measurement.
{"formula": "NaSi", "space_group": "C2/c", "property": "electronic permittivity and Born charges", "method": {"name": "HSE06 perturbation theory, with the ions held, on the structure from r²SCAN", "program": "dft", "known_error": "In our tests of HSE06 on 19 crystals without moments, the electronic permittivity was typically 2% from the measured one, and at worst 35% too low."}, "notes": ["Those differ slightly, which adds to the error of any difference between the runs, and can by itself fail a check.", "The indices and the reflectance, at normal incidence, hold well below the gap and above the vibrations, and the polarisability is by Clausius and Mossotti's relation. A single permittivity is a mean over directions, and the single index and the reflectance follow from the mean electronic permittivity. The principal indices are listed lowest first, and the birefringence is their spread.", "Tensors have x along a and y in the plane of a and b, and a Born tensor is that of the atom at its site's listed position, with a row for each direction of the field. An element's sites are numbered in the structure's order.", "The structure's stability wasn't tested in HSE06.", "The remaining notes are on the crystal's structure and ground state.", "The gap in r²SCAN is typically 20 to 30% too narrow, by our tests."], "caution": "Some of these results are doubtful; see the notes after them.", "structure": {"cell": {"a": 12.096, "b": 6.43, "c": 11.062, "beta": 118.26}, "sites": [["Na", "8f", 0.1348, 0.0907, 0.4563], ["Na", "8f", 0.1455, 0.3358, 0.1439], ["Si", "8f", 0.0644, 0.1973, 0.6912], ["Si", "8f", 0.0951, 0.4557, 0.8583]], "relaxed_in": "r²SCAN", "starting_structure": "a measured one from the Crystallography Open Database"}, "values": {"electronic_permittivity": 7.74, "refractive_index": 2.78, "principal_refractive_indices": [2.751, 2.754, 2.838], "birefringence": 0.087, "reflectance_below_the_gap": 0.222, "electronic_polarisability_Å3_per_formula_unit": 7.82, "electronic_permittivity_tensor": [[7.8, 0, -0.24], [0, 7.59, 0], [-0.24, 0, 7.83]], "born_charges_e": [{"site": "Na1", "mean": 1.25, "tensor": [[1.03, -0.2, 0.05], [-0.23, 1.44, 0.17], [0.13, -0.01, 1.29]]}, {"site": "Na2", "mean": 1.18, "tensor": [[1.37, -0.3, -0.06], [-0.4, 1.06, 0.01], [-0.16, -0.04, 1.13]]}, {"site": "Si1", "mean": -1.23, "tensor": [[-1.39, 0.58, 0.44], [0.49, -1.23, -0.27], [0.47, -0.38, -1.06]]}, {"site": "Si2", "mean": -1.21, "tensor": [[-1.01, -0.39, -0.44], [-0.39, -1.26, -0.57], [-0.44, -0.67, -1.36]]}]}, "ground_state": {"method": "r²SCAN", "program": "dft", "energy_above_hull_meV_per_atom": 0, "magnetic_order": "none"}, "notes_on_the_results": {"notes": ["The field's first k-mesh was too coarse, so HSE06's response is from a finer one.", "Where the gap without exact exchange is narrow or closed, as it is here, HSE06's electronic permittivity can be far off."]}, "run_times": {"this_property": ["HSE06 single point (16 atoms, 12 k-points): 10 s on 16 vCPUs (AMD EPYC).", "HSE06 DFPT permittivity and Born charges with their ground state (16 atoms, 12 k-points): 12 min on 16 vCPUs (AMD EPYC).", "r²SCAN DFPT permittivity and Born charges with their ground state (16 atoms, 12 k-points): 38 s on 16 vCPUs (AMD EPYC).", "r²SCAN DFPT permittivity and Born charges with their ground state (16 atoms, 48 k-points, further k-points of its own for the field's response): 62 s on 16 vCPUs (AMD EPYC).", "HSE06 DFPT permittivity and Born charges with their ground state (16 atoms, 60 k-points, further k-points of its own for the field's response): 2.9 min on 32 vCPUs (AMD EPYC).", "Together these used 5.2 vCPU-hours."]}}